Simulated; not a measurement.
{"material": "monolayer α-In₂Se₃ (tetrahedral In down) on Os(10-10)", "family": "contacts to monolayer semiconductors", "design": {"channel": "tetra-down-In2Se3", "contact": "Os", "face": "(10-10)"}, "method": "r²SCAN+rVV10 with PAW at 420 eV and 0.1 eV of Gaussian smearing relaxes one sheet on a slab at least 6.5 Å thick, from a structure that the learned potential PET-MAD has chosen and relaxed. A metal's values are the mean of two thicknesses. The free sheet's band edges are HSE06's, with spin–orbit shifts from r²SCAN in VASP.", "check_against_measurements": {"summary": "Against published spectra of 18 monolayers on clean conductors (such as those of Bruix et al.), hole barriers were 0.20 eV off (root mean square, and 0.64 at worst), and the change from one channel to another 0.13 eV off, while three monolayer transistors' electron barriers (Xing et al. and Liu et al.) were 0.16 to 0.63 eV under the calculated ones. The change from one contact to another is much less sure: in those spectra it was 0.23 eV off, no better than predicting no change (0.20), and in devices, mostly of thicker flakes that were calculated as one sheet, it was 0.34 eV off against 0.42, a gain that rests on one laboratory's series, with only 5 of 14 large calculated changes measured at half their size or more. One more measured contact gave no result, as its relaxation didn't settle. A later comparison, with one spectrum each of MoSSe, WSSe, PtTe₂, phosphorene, arsenene and PbI₂ (such as that of Sakano et al.), was worse: their hole barriers were 0.38 eV off (0.73 for phosphorene), and a change of channel 0.41 eV, against 0.73 for predicting none. Beyond those, only the dichalcogenides of Mo and W, PtSe₂, InSe and GaSe were compared. The other properties, the metallic compounds and most of the other contacts weren't.", "properties": {"electron barrier": {"bar": "missed, with an error of 0.23 eV in a change of contact in spectra, against 0.20 for predicting no change, though it met the bar in devices and, over all the spectra, for a change of channel", "least_change_taken_as_resolved": "0.45 eV"}, "hole barrier": {"bar": "missed, with an error of 0.23 eV in a change of contact in spectra, against 0.20 for predicting no change, though it met the bar in devices and, over all the spectra, for a change of channel", "least_change_taken_as_resolved": "0.45 eV"}}, "failed": {"a barrier's change between two contacts, against spectra": "an error in a change of 0.23 eV, against a bar of 0.40 and 0.20 for predicting no change, though it beat that against devices"}}, "no_result": "The atoms were still rearranging after 58 steps of relaxation.", "run_times": ["starting structure from the learned potential PET-MAD, 2 runs (146 to 170 atoms): 159 to 170 s each on 16 vCPUs (AMD EPYC, Intel Xeon).", "r²SCAN+rVV10 relaxation in our DFT code, 6 runs (146 to 170 atoms): 3,737 to 5,508 s each on 60 vCPUs (AMD EPYC)."]}